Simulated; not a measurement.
{"formula": "AlSiPo", "space_group": "R-3m", "property": "Bader charges", "method": {"name": "r²SCAN+rVV10, with Bader's analysis of the density", "program": "our DFT code", "known_error": "In our tests on over 100 crystals, our DFT code's and VASP's mean charges of an element differed by 0.01 e in the median, and by about 0.3 e at most, in perchlorates, where our DFT code's match a calculation with all the electrons."}, "notes": ["A Bader charge is not an oxidation state: in a salt it's usually smaller, and in an alloy it also counts how the atoms share the space.", "Our own script averages the atoms' charges, and gives any maximum of the density on a bond between two like atoms of a non-metal or metalloid to those atoms.", "The values leave out spin–orbit coupling.", "The remaining notes are on the crystal's structure and ground state.", "Nearly all the compounds of Po from which the hull is built are copies of like elements' compounds, so a missing competing phase is likelier than usual.", "The ground state's two gaps alone don't show whether spin–orbit coupling has inverted the bands.", "Without spin–orbit coupling, the gap in r²SCAN+rVV10 of a compound of Pb, Bi or Po can be far wider than the real one, as it is in PbTe and Bi₂Te₃.", "With spin–orbit coupling a gap in r²SCAN+rVV10 is usually too narrow, unless the bands are inverted, so it needn't be nearer the real one than the gap without."], "structure": {"cell": {"a": 4.064, "c": 35.884}, "sites": [["Al", "6c", 0, 0, 0.2443], ["Si", "6c", 0, 0, 0.1766], ["Po", "6c", 0, 0, 0.3835]], "relaxed_in": "r²SCAN+rVV10", "starting_structure": "a guess, made by putting other elements into another crystal's structure, with its cell estimated from like compounds, by learned potentials and a fit to DFT's volumes"}, "values": {"mean_charges_e": {"Al": 1.8, "Si": -0.56, "Po": -1.24}, "mean_basin_volumes_Å3": {"Al": 10.0, "Si": 27.4, "Po": 48.1}}, "ground_state": {"method": "r²SCAN+rVV10", "program": "our DFT code", "energy_above_hull_meV_per_atom": 34, "magnetic_order": "none"}, "run_times": {"this_property": ["Our DFT code, r²SCAN+rVV10 single point with Bader charges (6 atoms, 338 k-points): 22 s on 4 vCPUs (Intel Xeon)."]}}